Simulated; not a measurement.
{"formula": "Rb2ZrF6", "space_group": "P-3m1", "property": "lattice thermal conductivity", "of": {"temperature_K": 300}, "method": {"name": "the phonons' Boltzmann equation with three-phonon, four-phonon and isotope scattering, and wave-like tunnelling between branches, on forces from r²SCAN", "program": "The DFT code, phono3py 4.13 and FourPhonon 1.3, with our own scripts for the force constants", "known_error": "In our tests near 300 K, some in PBEsol, crystals that were too anharmonic for this method or had imaginary modes came out at 0.3 to 4 times the measured value."}, "notes": ["Wavevectors q are in the reciprocal axes of the conventional cell.", "The remaining notes are on the crystal's structure and ground state.", "The gap of a halide in r²SCAN is typically 25 to 35% too narrow, by our tests."], "caution": "Some of these results are doubtful; see the notes after them.", "values": {"conductivity_W_per_m_K": null}, "structure": {"cell": {"a": 6.124, "c": 4.766}, "sites": [["Rb", "2d", "1/3", "2/3", 0.3019], ["Zr", "1a", 0, 0, 0], ["F", "6i", 0.1592, 0.8408, 0.7691]], "relaxed_in": "r²SCAN", "starting_structure": "a measured one from the Crystallography Open Database"}, "ground_state": {"method": "r²SCAN", "program": "dft", "energy_above_hull_meV_per_atom": 0, "magnetic_order": "none"}, "notes_on_the_results": {"notes": ["The conductivity isn't settled, since at 300 K the calculated widths of its phonons are on average 13.7% of their frequencies, and we trust this perturbation theory only up to 8%. Without four-phonon scattering, whose calculated rates are unsure once they are so high, the mean width would be 4.9%. The fitted force constants give no imaginary phonon.", "The solution itself came to 0.70 W/(m K), as a mean over directions. That and the figures below may be far off, and count as no values. In our tests, crystals that were too anharmonic mostly came out at 0.4 to 0.9 times their measured conductivities, but CuI at 4 times. The force constants were fitted to the forces in 100 randomly displaced supercells, with Born charges found by perturbation theory with r²SCAN.", "By direction, the solution came to 0.67 W/(m K) in the plane of a and b, and 0.77 along c.", "The heat capacity is 2.14 MJ/(m³ K). In displacements as large as classical thermal motion's, the cubic forces are 23% of the harmonic ones. The strongest bonds set that figure, which says little of a loosely held atom. Over all the modes, most of which carry little heat, the phonons' widths are on average 13.7% of their frequencies, and would be 4.9% without four-phonon scattering. Four-phonon collisions make 34% of the scattering of those that carry the heat.", "Half of the heat is carried by phonons below 47 cm⁻¹, and nine tenths below 247, in a spectrum that reaches 582 and whose widest gap runs from 252 to 460. Half is carried by free paths of over 2.3 nm, in modes that hold 2.4% of the heat capacity. Half is carried by phonons that are faster than 1.8 km/s, and half by those that live longer than 1.5 ps. These medians follow whichever modes still carry the heat, so more scattering can raise them.", "By frequency, in steps of 100 cm⁻¹ from zero, the shares of the heat are 74, 13, 4, 0, 3 and 7%. By branch, counted from the lowest at each wavevector, the first 6 carry 22, 21, 22, 2, 1 and 1%, and the other 21 together 31%.", "These are the 8 modes with the largest shares of the heat on this mesh of 1,053 wavevectors, each with its number of equivalent wavevectors, its frequency, speed and lifetime, and their joint share: branch 3 at q = (1/9, 0, 0), ×6, 24 cm⁻¹, 3.4 km/s, 6.5 ps, 5.2%; branch 1 at q = (1/9, 0, 0), ×6, 13 cm⁻¹, 1.8 km/s, 11 ps, 2.5%; branch 3 at q = (0, 1/9, 1/13), ×6, 31 cm⁻¹, 3.4 km/s, 3.3 ps, 2.1%; branch 3 at q = (1/9, 1/9, 0), ×6, 41 cm⁻¹, 3.1 km/s, 4.0 ps, 1.9%; branch 3 at q = (1/9, 0, 1/13), ×6, 29 cm⁻¹, 3.2 km/s, 3.1 ps, 1.8%; branch 3 at q = (0, 0, 1/13), ×2, 17 cm⁻¹, 3.1 km/s, 9.7 ps, 1.6%; branch 2 at q = (1/9, 0, 0), ×6, 14 cm⁻¹, 2.0 km/s, 5.7 ps, 1.5%; branch 3 at q = (1/9, 1/9, 1/13), ×12, 44 cm⁻¹, 3.0 km/s, 1.9 ps, 1.5%. The modes nearest Γ also stand for the longer waves that the mesh misses, so their shares, and those of the lowest frequencies, depend on the mesh. The four-phonon rates are sampled at random, so the lifetime and share of a mode that is scattered mostly that way can be far off.", "It would be 60% higher without four-phonon scattering, the same with one isotope of each element, and the same by relaxation times. Tunnelling between modes gives 38% of it, or 0.27 W/(m K), which is left out of the shares of the heat above. Our own correction for the longest sound waves, which phono3py's mesh samples poorly, gives 6% of the conductivity. In grains of 100 nm, whose walls scatter every phonon, it is 0.68 W/(m K), or 97% as much. That includes 0.27 W/(m K) of tunnelling, which was calculated again with the walls' scattering added to the modes' widths. Of the heat in those grains, tunnelling aside, half is carried below 48 cm⁻¹ and nine tenths below 468, and the lowest three branches carry 63%. With tunnelling, the conductivity within such a grain is 0.64 W/(m K) along a, 0.64 along b and 0.75 along c. Tunnelling isn't calculated again for the mean values without four-phonon scattering and with one isotope of each element, but is held at 0.27 W/(m K).", "By the fitted force constants, the lowest optical mode at Γ is 42 cm⁻¹, moving the atoms mostly perpendicular to c, with 100% of its kinetic energy on F; and the lowest mode of the waves that double the cell, at M, is 45 cm⁻¹, moving the atoms mostly perpendicular to c, with 34% of its kinetic energy on F, 34% on Rb and 32% on Zr. A mode can be low because its atoms are heavy, so these shares needn't show which atom is held most loosely.", "At 300 K its phonons are strongly damped. Heat then also shifts their frequencies, which is left out, and can change the value by a third or more.", "A separate calculation of its harmonic spectrum, by frozen waves, found no imaginary mode at its own wavevectors."]}, "run_times": {"this_property": ["Drawing of randomly displaced supercells: 1 s on 4 vCPUs (Intel Xeon).", "r²SCAN single point, 80 runs: from 8 s (27 atoms, 2×2×2 k-mesh) to 18 s (45 atoms, 6 k-points) on 4 vCPUs, summing to 17 min.", "r²SCAN single point, 24 runs (45 atoms): from 6 s to 10 s (both of those: 2×2×2 k-mesh) on 16 vCPUs (AMD EPYC), summing to 3.2 min.", "r²SCAN DFPT permittivity and Born charges with their ground state (9 atoms, 80 k-points, further k-points of its own for the field's response): 13 s on 4 vCPUs (AMD EPYC).", "phono3py and FourPhonon, phonon Boltzmann transport with three-phonon scattering and randomly sampled four-phonon processes, after a fit of force constants to given forces (9 atoms, 1,053 three-phonon q-points): 4.2 min on 16 vCPUs (AMD EPYC).", "Together these used 3.1 vCPU-hours."]}}